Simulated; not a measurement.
{"formula": "ScRhIn", "space_group": "Pnma", "property": "relaxed structure and formation energy", "method": {"name": "r²SCAN", "program": "dft", "known_error": "On alloys and other crystals with few anions or none in our tests, it missed measured formation enthalpies by 0.05 eV per atom and volumes by 1.5% on average. Its competing phases and elements may have used any of our builds. Put on one zero, their energies agreed within 0.13 meV per atom in nine of ten, but about one magnetic run in fifty ended in another state."}, "notes": ["A learned potential took the relaxation's first steps, and DFT finished it. No distortion of lower symmetry was looked for, except any that an order of spins or orbitals brings, so the crystal may be unstable against one.", "The hull is built from a list of measured and predicted phases of these elements, in the same method. Most of those were relaxed by a learned potential and then loosely by DFT, which in a few left the potential's cell as it was.", "In our tests the cohesive energies of 22 transition metals missed by 0.4 eV per atom on average, and a compound carries its elements' errors in proportion.", "The states at the Fermi level are averaged over about 0.1 eV.", "The formation energy is relative to hcp Sc (ferromagnetic in r²SCAN, unlike the real metal; the moments lower that metal by about 40 meV per Sc atom), fcc Rh and tetragonal In."], "values": {"formation_energy_eV_per_atom": -0.757, "energy_above_hull_meV_per_atom": 71, "cohesive_energy_eV_per_atom": 4.71, "band_gap_eV": 0.0, "states_at_fermi_level_per_eV_per_atom": 0.37, "unenhanced_sommerfeld_coefficient_mJ_per_K2_per_mol_of_atoms": 0.88, "density_g_per_cm3": 7.59, "volume_Å3_per_atom": 19.16, "magnetic_order": "none", "dimensions_of_bonding": 3, "is_polar": false, "nearest_neighbours_Å": {"Rh–In": 2.67, "Sc–Rh": 2.69}, "neighbours": {"Sc": "5 Rh (2 at 2.69, 2 at 2.83 and 1 at 3.36 Å), 6 In at 3.08 to 3.41 Å and 2 Sc at 3.53 Å", "Rh": "4 In (1 at 2.67, 2 at 2.76 and 1 at 2.84 Å) and 5 Sc (2 at 2.69, 2 at 2.83 and 1 at 3.36 Å)", "In": "4 Rh (1 at 2.67, 2 at 2.76 and 1 at 2.84 Å), 2 In at 3.00 Å and 6 Sc at 3.08 to 3.41 Å"}, "shortest_distances_of_other_pairs_Å": {"Rh–Rh": 3.69}, "lowest_mixture_of_other_formulas": [{"formula": "ScRh2In", "space_group": "Fm-3m", "share_of_atoms": 0.444, "formation_energy_eV_per_atom": -0.926, "structure_is_from": "the Materials Project"}, {"formula": "Sc5Rh2In4", "space_group": "Pbam", "share_of_atoms": 0.306, "formation_energy_eV_per_atom": -0.769, "structure_is_from": "the Materials Project"}, {"formula": "Sc3Rh2In4", "space_group": "P-6", "share_of_atoms": 0.25, "formation_energy_eV_per_atom": -0.726, "structure_is_by_analogy": true}], "energy_above_that_mixture_meV_per_atom": 71}, "structure": {"cell": {"a": 6.61, "b": 3.908, "c": 8.902}, "sites": [["Sc", "4c", 0.0266, 0.25, 0.1801], ["Rh", "4c", 0.2526, 0.25, 0.8424], ["In", "4c", 0.1575, 0.25, 0.5509]], "relaxed_in": "r²SCAN", "before_relaxation": {"source": "a calculated one from the Alexandria database", "space_group": "Pnma", "cell": {"a": 6.677, "b": 3.911, "c": 8.988}, "sites": [["Sc", "4c", 0.0271, 0.25, 0.1829], ["Rh", "4c", 0.2525, 0.25, 0.8428], ["In", "4c", 0.1595, 0.25, 0.5514]]}}, "notes_on_the_results": {"notes": ["Another structure of this formula, one built by analogy with a form of YRhIn, in space group P-62m, lies 3 meV per atom below the crystal, which counts as a tie, and its volume is about 3% smaller.", "No lower state came from starting with parallel or opposed spins."]}, "run_times": {"relaxation_and_ground_state": ["The learned potential PET-MAD, first guess at the structure, which DFT may not use (12 atoms): 13 s on 4 vCPUs (AMD EPYC).", "r²SCAN single point, 8 runs (12 atoms): from 17 s (144 k-points, light settings) to 51 s (144 k-points, spin-polarised, light settings) on 4 vCPUs (Intel Xeon), summing to 4.1 min.", "r²SCAN single point, 3 runs (spin-polarised, light settings): from 12 s (12 atoms, 144 k-points) to 44 s (24 atoms, 72 k-points) on 16 vCPUs (Intel Xeon), summing to 86 s.", "r²SCAN relaxation (12 atoms, 168 k-points, 7 steps): 21 s on 16 vCPUs (Intel Xeon).", "r²SCAN single point with band energies (12 atoms, 200 k-points, bands at 186 k-points): 18 s on 16 vCPUs (Intel Xeon).", "Together these used 50 vCPU-minutes."]}}